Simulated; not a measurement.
{"formula": "LiAlGe", "space_group": "F-43m", "property": "point defect", "of": {"defect": "Li vacancy"}, "method": {"name": "r²SCAN supercell at one k-point, searched from several starting structures in PBEsol, corrected for its size, and set against HSE06's band edges", "program": "VASP 6.6.1, with our DFT code for the band edges and the permittivity, and pydefect 0.10.1 for the correction"}, "notes": ["Charges from +1 to −1 were calculated, in a supercell of 48 atoms whose images lie 10.3 Å apart. There, at one mean-value k-point, away from Γ, VASP relaxed five defect structures with PBEsol, and then, with r²SCAN, the best at each charge that the defect held. A relaxation stops, often at its first step in the second functional, once it is predicted to gain under 4 meV more in the first or 8 meV in the second, and that gain is counted. One that runs out of steps may have up to 50 meV left. The size correction (after Kumagai and Oba) uses a static permittivity of 16.9."], "caution": "The crystal's structure or ground state is in some doubt; see the notes after the results.", "values": {"host_band_gap_eV": 0.42, "stable_charges": [0, -1], "transition_levels": [{"charges": "0/-1", "above_valence_band_eV": 0.02, "below_conduction_band_eV": 0.4, "kind": "shallow acceptor"}], "formation_energy_with_fermi_level_at_valence_band_top_eV": {"0": 0.14, "-1": 0.16}, "formation_energy_with_fermi_level_in_mid_gap_eV": -0.05, "growth_for_these_energies": {"favours_the_defect": "most", "chemical_potentials_from_elements_at_0_K_eV": {"Li": -1.08}, "in_equilibrium_with": ["elemental Al", "elemental Ge"]}, "opposite_growth": {"chemical_potentials_from_elements_at_0_K_eV": {"Li": -0.33}, "in_equilibrium_with": ["solid Li₅AlGe₂ from our own calculations", "solid LiAl from the Materials Project"], "adds_to_formation_energy_eV": 0.75}}, "structure": {"cell": {"a": 5.968}, "sites": [["Li", "4a", 0, 0, 0], ["Al", "4b", 0.5, 0.5, 0.5], ["Ge", "4c", 0.25, 0.25, 0.25]], "relaxed_in": "r²SCAN", "starting_structure": "a measured one from the Crystallography Open Database"}, "ground_state": {"method": "r²SCAN", "program": "our DFT code", "energy_above_hull_meV_per_atom": 0, "magnetic_order": "none"}, "notes_on_the_results": {"notes": ["Aligned by the mean electrostatic potential, HSE06's valence-band top lies 0.14 eV below r²SCAN's, and its conduction-band bottom level with r²SCAN's, whose gap is 0.28 eV with the supercell's settings. Unless it is said below, a deep level stays put while those edges move, so its depth changes by that edge's shift.", "The level (0/−1) is shallow: no deeper state of its hole was found by a search that began in PBEsol, and a hydrogen-like model with a calculated band mass of 0.41 free-electron masses binds it by roughly 0.02 eV.", "At a charge of −1, its 4 nearest Ge (at first 2.58 Å away) move about 0.05 Å inwards, and its 6 nearest Al (at first 2.98 Å away) move about 0.05 Å inwards.", "With the Fermi level less than 0.26 eV below the conduction-band bottom its energy is below zero, so it would form until it had pushed the Fermi level back.", "The remaining notes are on the crystal's structure and ground state.", "Learned potentials relaxed some other structures of this formula and put them higher, and DFT didn't calculate them, so one may still be lower.", "In r²SCAN, a gap as narrow as this crystal's is often half the real one, or less."], "on_the_method": {"known_error": "This sort of defect wasn't checked systematically, but donors' levels deeper than 0.1 eV were 0.4 eV from measured ones on average, and anion vacancies' 0.6 eV; formation energies were 0.5 eV off for Schottky and Frenkel pairs, nearly all in halides, and a like calculation of neutral oxygen vacancies was 0.8 eV off."}}, "run_times": {"this_property": ["Our DFT code, r²SCAN single point (3 atoms, 6×6×6 k-mesh): 4 s on 4 vCPUs (AMD EPYC).", "Our DFT code, HSE06 single point with band energies (3 atoms, 7×7×7 k-mesh, bands at 2 k-points): 19 s on 16 vCPUs (AMD EPYC).", "Our DFT code, r²SCAN single point with band energies (3 atoms, 7×7×7 k-mesh, bands at 4 k-points): 5 s on 4 vCPUs (AMD EPYC).", "Our DFT code, r²SCAN DFPT Γ-point phonons, permittivity and Born charges with their ground state (3 atoms, 7×7×7 k-mesh, 10×10×10 k-mesh for the density and further k-points of its own for the field's response): 20 s on 4 vCPUs (AMD EPYC).", "pydefect, finite-size charge corrections, 4 runs: 2 s each on 4 vCPUs (AMD EPYC), summing to 8 s.", "Its runs, timed or not, include those on the perfect crystal, and any on an element, but not those behind its hull of competing phases."]}}